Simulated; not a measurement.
{"formula": "BaLaZn4", "space_group": "P6/mmm", "property": "orbital make-up of the electronic states", "method": {"name": "r²SCAN, with Löwdin's projections of the states", "program": "our DFT code", "known_error": "In our tests on 61 crystals, our DFT code and VASP agreed within 0.05 eV on a centre and 1 point on a share nine times in ten, but another choice of orbitals often changes a share by 10 to 60% of itself, and typically moves a centre by 0.1 eV, or by 0.3 for an early metal's d and 0.7 for a metal's p."}, "notes": ["Our DFT code projects the states on free atoms' orbitals, made orthogonal by Löwdin's method, and our own script averages over energy, so counts and shares are approximate.", "A shell's centre is the mean energy of the middle 80% of its filled states, over all its element's atoms, and its marks are the means around their 10% and 90% points. Its count includes its share of the bonds, so a formally empty shell has one too.", "In our tests against measurement (in arXiv:1505.05245 and arXiv:2007.11150), r²SCAN put the d states of Zn and Cd 1.6 to 3.2 eV too high.", "Energies are from the Fermi level, and states are counted down to −12 eV, or −17 for Ba 5p, La 5d and Zn 3d. A shell may have gaps between its marks, so its centre is a mean and needn't be a level. Weight in a distant band can pull a mark far out, and the centre too.", "Densities of states are of both spins, and are converged to about 5%, except beside narrow peaks and in dips. Those at the Fermi level are averaged over about 0.1 eV, so beside a steep edge they take in its tail.", "The empty d shell of Ba is projected on for the shares, and not for the counts.", "The d shells of Ba and La are wide enough to take in part of the neighbours' states, so their weight in the filled states and at the Fermi level can be too high.", "The f shell of La is empty in the free atom, so its count is mixed in from other states, and its weight in the filled states and at the Fermi level depends much on the projection.", "These states are calculated without spin–orbit coupling, which would split Ba 5p."], "caution": "Some of these results are doubtful; see the notes after them.", "values": {"filled_shells": {"Ba 5p": {"electrons_per_atom": 6.0, "centre_eV": -14.16, "lower_mark_eV": -14.3, "upper_mark_eV": -14.1}, "La 5d": {"electrons_per_atom": 3.4, "centre_eV": -1.88, "lower_mark_eV": -5.3, "upper_mark_eV": -0.2}, "La 4f": {"electrons_per_atom": 0.2, "centre_eV": -0.99, "lower_mark_eV": -4.6, "upper_mark_eV": -0.1}, "Zn 3d": {"electrons_per_atom": 10.0, "centre_eV": -7.21, "lower_mark_eV": -7.5, "upper_mark_eV": -6.9}}, "states_at_the_fermi_level_per_eV_per_atom": 0.96, "mean_states_per_eV_per_atom_in_ranges_from_the_fermi_level": {"−1.5 to 0 eV": 0.58, "−0.3 to 0 eV": 0.75, "0 to 0.3 eV": 0.77, "0 to 1.5 eV": 0.6}, "shares_at_the_fermi_level_percent": {"La 5d": 28, "Ba 5d": 21, "La 4f": 4, "Zn 3d": 1, "the rest": 47}, "states_at_the_fermi_level_per_eV_per_atom_of_its_element": {"Ba 5d": 1.2, "La 5d": 1.6, "La 4f": 0.25, "Zn 3d": 0.008}}, "structure": {"cell": {"a": 4.711, "c": 7.936}, "sites": [["Ba", "1a", 0, 0, 0], ["La", "1b", 0, 0, 0.5], ["Zn", "4h", "1/3", "2/3", 0.3043]], "relaxed_in": "r²SCAN", "starting_structure": "a guess, made by putting other elements into another crystal's structure, and relaxing or resizing it with learned potentials"}, "ground_state": {"method": "r²SCAN", "program": "our DFT code", "energy_above_hull_meV_per_atom": 3, "magnetic_order": "none"}, "notes_on_the_results": {"notes": ["Within 1.5 eV of the Fermi level the density of states, per eV and atom and averaged over about 0.1 eV, is highest (0.97) at −0.05 eV. It stays above half of that from −1.03 to +0.38 eV. Within 1.5 eV of the Fermi level it is lowest (0.20) at the lower end of that range.", "The rest of the states lies in shells that aren't named, such as most elements' outer s, or in no orbital, as between the atoms. At the Fermi level it is so large that the named shells are a poor description. Most metals' empty p shells aren't projected on, so their neighbours' counts and shares take in part of that weight."]}, "run_times": {"this_property": ["Our DFT code, r²SCAN single point with density of states, 2 runs (6 atoms, 405 k-points, 2,304-point k-mesh for the density of states): 25 to 26 s each on 4 vCPUs (AMD EPYC).", "Of these, the runs added for the analysis of the shells (methods run: r²SCAN) used 1.7 vCPU-minutes.", "Of these, the runs added for the analysis of the Fermi level (methods run: r²SCAN) used 1.7 vCPU-minutes.", "A calculation may also rest on runs that weren't added for it."]}}